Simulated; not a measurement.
{"formula": "C34H26", "space_group": "P-1", "property": "Bader charges", "method": {"name": "r²SCAN+rVV10, with Bader's analysis of the density", "program": "our DFT code", "known_error": "In our tests on over 100 crystals, our DFT code's and VASP's mean charges of an element differed by 0.01 e in the median, and by about 0.3 e at most, in perchlorates, where our DFT code's match a calculation with all the electrons."}, "notes": ["A Bader charge is not an oxidation state: in a salt it's usually smaller, and in an alloy it also counts how the atoms share the space.", "Our own script averages the atoms' charges, and gives any maximum of the density on a bond between two like atoms of a non-metal or metalloid to those atoms."], "caution": "The crystal's structure or ground state is in some doubt; see the notes after the results.", "values": {"mean_charges_e": {"C": -0.04, "H": 0.05}, "mean_basin_volumes_Å3": {"C": 11.1, "H": 6.9}}, "structure": {"cell": {"a": 6.653, "b": 7.707, "c": 11.236, "alpha": 80.5, "beta": 83.38, "gamma": 82.79}, "sites": [["C", "2i", 0.011, 0.0366, 0.3724], ["C", "2i", 0.0253, 0.0895, 0.2396], ["C", "2i", 0.0574, 0.2182, -0.0091], ["C", "2i", 0.1303, 0.7676, 0.941], ["C", "2i", 0.1424, 0.0638, 0.5629], ["C", "2i", 0.149, 0.0957, 0.4363], ["C", "2i", 0.1466, 0.8311, 0.8177], ["C", "2i", 0.1347, 0.5531, 0.3446], ["C", "2i", 0.2135, 0.0747, 0.1699], ["C", "2i", 0.2293, 0.1392, 0.0465], ["C", "2i", 0.2132, 0.4967, 0.2355], ["C", "2i", 0.2538, 0.6361, 0.4067], ["C", "2i", 0.2717, 0.1489, 0.6259], ["C", "2i", 0.414, 0.5199, 0.1912], ["C", "2i", 0.4336, 0.2336, 0.5758], ["C", "2i", 0.4526, 0.6683, 0.3602], ["C", "2i", 0.4673, 0.3958, 0.7475], ["H", "2i", -0.02, 0.5329, 0.3814], ["H", "2i", 0.0666, 0.2662, 0.8944], ["H", "2i", 0.121, 0.432, 0.1865], ["H", "2i", 0.1919, 0.6819, 0.4911], ["H", "2i", 0.2267, 0.1475, 0.722], ["H", "2i", 0.2589, 0.1787, 0.3854], ["H", "2i", 0.2641, 0.7073, 0.9851], ["H", "2i", 0.2926, 0.8155, 0.7643], ["H", "2i", 0.3102, 0.3823, 0.7821], ["H", "2i", 0.3472, 0.0121, 0.2135], ["H", "2i", 0.376, 0.1273, -0.0068], ["H", "2i", 0.4907, 0.2275, 0.4817], ["H", "2i", 0.4789, 0.4698, 0.1088]], "relaxed_in": "r²SCAN+rVV10", "starting_structure": "a measured one from the Crystallography Open Database"}, "ground_state": {"method": "r²SCAN+rVV10", "program": "our DFT code", "energy_above_hull_meV_per_atom": 163, "magnetic_order": "none"}, "notes_on_the_results": {"notes": ["The remaining notes are on the crystal's structure and ground state.", "Its volume ends 8% smaller than in the measured structure from which it began. The calculation leaves out thermal and zero-point expansion.", "In our tests on crystals of molecules, so narrow a gap in r²SCAN+rVV10 was typically 25 to 40% narrower than HSE06's, which may itself be too narrow."]}, "run_times": {"this_property": ["Our DFT code, r²SCAN+rVV10 single point with Bader charges (60 atoms, 80 k-points): 59 s on 16 vCPUs (Intel Xeon)."]}}